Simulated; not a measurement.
{"film": "amorphous Ga₂O₃", "defect": "an oxygen vacancy", "method": "Plane-wave PAW DFT in VASP 6.6.1, with the potentials In_d, Ga_d_GW, Zn, O and H, at 450 eV, in a periodic amorphous cell of about 72 metal atoms, made self-consistent at the one k-point (¼, ¼, ¼). Each run begins with a rough one in PBEsol, which in a charged cell gives a BRMIX warning, as it starts from neutral atoms. Every run is a single point at a structure that r²SCAN relaxed in our DFT code, in a cell that a learned potential had quenched. A defect's structure is a minimum from a search about one site. It needn't be the lowest there, nor its charge the stable one. The cell has one defect for about 100 O, and a uniform background cancels any charge. Its O are matched to the perfect film's by the least movement, which also names any vacant site, and a distance from the defect is from the nearest of that site and its H. r²SCAN and LAK are meta-GGAs, and HSE06 is a screened hybrid. A quadrupole coupling, as NMR sees it, is C_Q = eQV_zz/h, where V_zz is the largest principal value in size of the electric field gradient at the nucleus, with the atoms at rest and no spin. η is that tensor's asymmetry, from 0 to 1, and near 1 the sign of C_Q means little. Q is 2.85783 for ²H, −25.58 for ¹⁷O, 772 for ¹¹⁵In, 107 for ⁷¹Ga and 122 for ⁶⁷Zn, in mb (Pyykkö, Mol. Phys. 116, 1328, 2018), the last good to 8%. The cores are frozen, so their polarisation is left out. The atoms described are any H, any hydroxyl's O, the nearest metal to any H on metal and, where electrons are trapped, the nearby metal or pair of metals whose spheres gain most s electrons in r²SCAN. Beside an H, those must also match the metals that hold the electrons in our DFT code. If that leaves no O or no metal, the most changed one is added, which is that within 4 Å whose 1s level the defect moves most, up or down. In, Ga and Zn count as bonded to O within 2.65, 2.35 and 2.5 Å, and to H within 2.45, 2.2 and 2.25, and H to O within 1.3.", "film's_making": "The film is modelled by 8 cubic, periodic and stoichiometric cells of 180 atoms, with no surface and no hydrogen of their own. A learned potential cooled each from a melt, at 10 K/ps from 1,900 to 700 K, at no pressure. r²SCAN relaxed the cells to zero pressure, though a cube keeps a shear stress of about 1 GPa, and aged them: it put a vacancy (neutral, and +2) or a proton at each O, or a hydride beside each metal atom, relaxed, undid that and relaxed again, and kept any form that was over 0.04 eV lower with no O–O or metal–metal bond. A wider search can still find lower ones. A sputtered or ALD film isn't made so, and its structure may differ.", "known_errors": "Against PySCF's r²SCAN with all electrons in 11 small molecules, the gradients at In, Ga and Zn were on average 10 to 12% too small with the usual potentials, and 2 to 4% with semicore ones, which free the next s and p shells. With either they were about 4% too small at O, and 3% too large at H. In four cells of amorphous InGaZnO₄, semicore potentials raised In's by 10%, Ga's by 9% and Zn's by 4%. No value here is corrected for that. In five defects' cells with the usual potentials, a cutoff of 600 eV or four k-points moved an element's in r²SCAN by under 1% on average. No larger cell was tried, and no second code has repeated a film.", "lab_check": "Against seven measured couplings of Zn, Ga and O in crystalline oxides and hydroxides, r²SCAN's median miss was 20%, which misses our bar of 15%, LAK's 20% and HSE06's 18%. r²SCAN's were 20 to 26% too small at three Ga, 43% at the one Zn, and up to 17% too large at three O. With semicore potentials, which we tried afterwards, its median miss was 18%. We found none at In or H, or in a film.", "series": "Quadrupole couplings: oxygen vacancies in amorphous Ga₂O₃", "cell": {"name": "cell 8, site 129", "atoms_with_no_defect": "Ga72 O108", "side_Å": 12.96, "film's_density_g/cm³": 5.26}, "charge": "+2", "metals_about_the_vacant_site_in_the_perfect_film": "Ga3", "atoms_within_4_Å_of_the_defect_or_described_below,_by_their_numbers_in_this_cell,_xyz_in_Å": "the vacant site: 0.00 0.00 0.00; O 79: 0.78 -1.89 0.31; Ga 16: 0.09 -1.58 -1.40; Ga 32: 0.01 -1.19 1.87; O 104: -0.54 0.55 2.23; O 99: -1.71 -1.14 -1.71; O 151: -1.35 2.38 0.26; O 140: 1.42 -0.75 -2.29; Ga 69: -2.12 1.37 1.65; O 128: 2.89 0.68 -0.66; O 160: -3.05 0.23 0.59; Ga 38: 1.94 2.08 -1.27; O 73: 0.64 1.85 -2.54; Ga 43: -3.01 0.09 -1.28; O 134: 1.40 -0.94 3.00; O 112: 1.50 3.09 0.21; O 126: -1.27 -2.43 2.19; Ga 0: -0.08 3.42 1.06; Ga 3: 0.94 1.16 3.31; Ga 50: 2.31 -3.05 0.38; O 101: -0.34 -3.25 -2.07; Ga 51: 3.31 -0.78 -1.91", "nuclei": [{"nucleus": "¹⁷O of atom 79", "is": "the most changed O within 4 Å", "neighbours_(and_how_many_O_each_metal_has)": "Ga at 1.86 Å (4 O), Ga at 1.87 Å (4 O), Ga at 1.92 Å (4 O)", "from_the_defect_Å": 2.07, "in_the_perfect_film": "Ga at 1.82 Å (4 O), Ga at 1.93 Å (5 O), Ga at 1.95 Å (5 O)", "moved_from_there_Å": 0.48, "in_the_perfect_film_in_r²SCAN": {"C_Q_MHz": 5.56, "η": 0.52}, "C_Q_MHz": {"r²SCAN": 7.24, "LAK": 6.78, "HSE06": 7.43}, "η": {"r²SCAN": 0.23, "LAK": 0.27, "HSE06": 0.21}}, {"nucleus": "⁷¹Ga of atom 16", "is": "the most changed metal within 4 Å", "neighbours": "O at 1.81, 1.85, 1.87 and 1.88 Å; nearest metal Ga at 2.81 Å", "from_the_defect_Å": 2.11, "in_the_perfect_film": "O at 1.87, 1.93, 1.93, 1.95 and 1.97 Å; nearest metal Ga at 2.86 Å", "moved_from_there_Å": 0.22, "in_the_perfect_film_in_r²SCAN": {"C_Q_MHz": -10.9, "η": 0.38}, "C_Q_MHz": {"r²SCAN": -17.1, "LAK": -17.1, "HSE06": -17.7}, "η": {"r²SCAN": 0.82, "LAK": 0.83, "HSE06": 0.82}}], "other_atoms_within_4_Å": {"columns": "the atom (and its neighbours), its distance from the defect in Å, C_Q in MHz in the perfect film in r²SCAN, the same here in r²SCAN, LAK and HSE06, and η here in r²SCAN", "rows": ["Ga 32 (4 O, was 5 O) 2.21 -7.5 18.4 18.4 19.0 0.87", "O 104 (Ga3) 2.36 5.26 5.76 5.30 5.98 0.15", "O 99 (Ga3) 2.68 5.69 6.50 6.07 6.70 0.47", "O 151 (Ga3) 2.74 4.85 4.26 3.91 4.46 0.73", "O 140 (Ga3) 2.80 6.15 6.57 6.21 6.72 0.51", "Ga 69 (4 O) 3.02 18.5 -18.6 -18.7 -19.6 0.83", "O 128 (Ga3) 3.04 4.87 3.84 3.53 3.97 0.60", "O 160 (Ga3) 3.12 -4.81 4.69 -4.42 4.90 1.00", "Ga 38 (4 O) 3.12 11.9 -16.6 -16.6 -17.3 0.81", "O 73 (Ga3) 3.21 5.60 5.90 5.53 6.07 0.49", "Ga 43 (4 O) 3.27 18.1 16.9 16.9 17.3 0.58", "O 134 (Ga3) 3.44 5.19 5.09 4.71 5.28 0.38", "O 112 (Ga3) 3.44 4.58 5.18 4.79 5.40 0.49", "O 126 (Ga3) 3.51 6.38 6.01 5.52 6.24 0.35", "Ga 0 (4 O) 3.58 20.3 19.8 19.6 20.2 0.56", "Ga 3 (5 O) 3.63 -19.4 17.1 17.3 -17.9 1.00", "Ga 50 (4 O) 3.85 18.8 -21.3 -21.3 -22.1 0.23", "O 101 (Ga3) 3.87 5.86 5.84 5.37 6.09 0.58", "Ga 51 (6 O) 3.90 9.0 9.1 9.1 9.4 0.63"]}, "run_times": ["r²SCAN ground state, with core levels and field gradients, in VASP, 2 runs (179 to 180 atoms): 711 to 736 s each on 16 vCPUs (AMD EPYC).", "LAK ground state, with core levels and field gradients, in VASP (179 atoms): 611 s on 16 vCPUs (Intel Xeon).", "HSE06 ground state, with core levels and field gradients, in VASP (179 atoms): 2,619 s on 16 vCPUs (Intel Xeon)."]}